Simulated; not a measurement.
{"formula": "LaZn3As3", "space_group": "P6_3/m", "property": "Bader charges", "method": {"name": "r²SCAN+rVV10, with Bader's analysis of the density", "program": "our DFT code", "known_error": "In our tests on over 100 crystals, our DFT code's and VASP's mean charges of an element differed by 0.01 e in the median, and by about 0.3 e at most, in perchlorates, where our DFT code's match a calculation with all the electrons."}, "notes": ["A Bader charge is not an oxidation state: in a salt it's usually smaller, and in an alloy it also counts how the atoms share the space.", "Our own script averages the atoms' charges, and gives any maximum of the density on a bond between two like atoms of a non-metal or metalloid to those atoms."], "caution": "The crystal's structure or ground state is in some doubt; see the notes after the results.", "values": {"mean_charges_e": {"La": 1.68, "Zn": 0.51, "As": -1.07}, "mean_basin_volumes_Å3": {"La": 21.9, "Zn": 16.6, "As": 29.1}}, "structure": {"cell": {"a": 9.809, "c": 4.106}, "sites": [["La", "2c", "1/3", "2/3", 0.25], ["Zn", "6h", 0.3784, 0.047, 0.25], ["As", "6h", 0.4181, 0.3122, 0.25]], "relaxed_in": "r²SCAN+rVV10", "starting_structure": "a calculated one from the Alexandria database"}, "ground_state": {"method": "r²SCAN+rVV10", "program": "our DFT code", "energy_above_hull_meV_per_atom": 64, "magnetic_order": "none"}, "notes_on_the_results": {"notes": ["The basins leave out 7% of the cell, where the density is under 0.001 electrons per bohr³.", "The remaining notes are on the crystal's structure and ground state.", "The crystal lies 64 meV per atom above another structure of this formula, a measured one (COD 4326722) in space group Pnma.", "At its size, the gap in r²SCAN+rVV10 is typically 20 to 40% too narrow, by our tests, and can be under half the real one."]}, "run_times": {"this_property": ["Our DFT code, r²SCAN+rVV10 single point with Bader charges (14 atoms, 144 k-points): 46 s on 4 vCPUs (Intel Xeon)."]}}